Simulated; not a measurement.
{"formula": "Li3Ta7O19", "space_group": "P6_3/m", "property": "lattice thermal conductivity", "of": {"temperature_K": 300}, "method": {"name": "harmonic phonons by finite displacements in r²SCAN", "program": "Our DFT code for the forces and phonopy 4.13 for the interpolation, with our own scripts for the force constants and sums", "known_error": "In our tests of r²SCAN, 11 of 136 crystals with a measured structure had an imaginary mode, and in 7 crystals whose lowest mode was at 20i to 73i cm⁻¹, VASP's lay within 9 cm⁻¹ of it."}, "notes": ["The values leave out spin–orbit coupling.", "The remaining notes are on the crystal's structure and ground state.", "In a wide-gap oxide of Ti, V, Nb, Ta, Mo or W, the gap in r²SCAN is typically 0 to 15% below the measured edge of absorption, by our tests."], "caution": "Some of these results are doubtful; see the notes after them.", "structure": {"cell": {"a": 6.243, "c": 19.921}, "sites": [["Li", "6g", 0.5, 0, 0], ["Ta", "2b", 0, 0, 0], ["Ta", "12i", 0.0289, 0.3341, 0.155], ["O", "4e", 0, 0, 0.1639], ["O", "4f", "1/3", "2/3", 0.1407], ["O", "6h", 0.0708, 0.3627, 0.25], ["O", "12i", 0.0558, 0.2903, 0.0547], ["O", "12i", 0.088, 0.4217, 0.6496]], "relaxed_in": "r²SCAN", "starting_structure": "a calculated one from the Materials Project"}, "values": {"conductivity_W_per_m_K": null}, "ground_state": {"method": "r²SCAN", "program": "our DFT code", "energy_above_hull_meV_per_atom": 66, "magnetic_order": "none"}, "notes_on_the_results": {"notes": ["No conductivity was calculated, since the Boltzmann equation needs every phonon to be real.", "There are imaginary modes at 4 of the 4 wavevectors that were calculated. The lowest calculated mode is 209i cm⁻¹ at Γ. It has 89% of its kinetic energy on Li. Li moves furthest. So the crystal would distort at 0 K, unless zero-point motion prevents it. Heat can make such a structure stable, which harmonic phonons can't show."]}, "run_times": {"this_property": ["Our DFT code, r²SCAN single point, 139 runs: from 21 s (58 atoms, 72 k-points) to 6.6 min (116 atoms, 36 k-points) on 16 vCPUs, summing to 4.4 h.", "Our DFT code, r²SCAN DFPT permittivity and Born charges with their ground state (58 atoms, 32 k-points, further k-points of its own for the field's response): 48 s on 16 vCPUs (AMD EPYC).", "phonopy, phonon spectrum and thermal properties from given force constants (58 atoms): 21 s on 4 vCPUs (AMD EPYC).", "phonopy, phonon density of states from given force constants (58 atoms): 8 s on 4 vCPUs (AMD EPYC).", "Together these used 71 vCPU-hours."]}}